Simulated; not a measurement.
{"formula": "Ce2Pd2In", "space_group": "P4/mbm", "property": "a calculation that gave no result", "of": {"calculation": "the vibrations' shifts with pressure"}, "method": {"name": "the vibrations' shifts with pressure, for the crystal as relaxed in r²SCAN", "program": "dft"}, "notes": ["The remaining notes are on the crystal's structure and ground state.", "r²SCAN leaves the 4f electron of trivalent Ce at the Fermi level, which can make an insulator a metal. A partly filled 4f shell has several states in r²SCAN, and a calculation can end in one that is up to 0.1 eV per atom above the lowest.", "r²SCAN can give a metal moments that are too large, or that the real one lacks, and can choose the wrong order."], "caution": "The crystal's structure or ground state is in some doubt; see the notes after the results.", "structure": {"cell": {"a": 7.807, "c": 3.867}, "sites": [["Ce", "4g", 0.1751, 0.6751, 0], ["Pd", "4h", 0.3705, 0.8705, 0.5], ["In", "2b", 0, 0, 0.5]], "relaxed_in": "r²SCAN", "starting_structure": "a calculated one from the Materials Project"}, "ground_state": {"method": "r²SCAN", "program": "dft", "energy_above_hull_meV_per_atom": 23, "magnetic_order": "ferromagnetic", "kind_of_order_is_decided_in_this_method": false}, "notes_on_the_results": {"notes": ["The force constants of the relaxed, squeezed and stretched cells couldn't all be had. The electrons, or their response, did not reach self-consistency.", "The remaining notes are on the crystal's structure and ground state.", "The crystal lies 23 meV per atom above another structure of this formula, one from the Materials Project in space group P4/mbm, which starts out like this one and relaxes to a lower minimum.", "The magnetic order is undecided, since the runs disagree on how the lowest states rank.", "The magnetic order is in doubt, since the runs that ranked the orders may have filled the orbitals differently.", "An earlier run with moments ended about 24 meV per atom below the ground state that is given, in a state of the electrons that the final runs didn't find again. So the crystal's energy is probably too high by about that, and the differences between its magnetic orders are in doubt."]}, "run_times": {"this_calculation": ["r²SCAN relaxation in a fixed cell, 5 runs (10 atoms, 400 k-points, spin-polarised): from 2.3 min (1 step) to 8.8 min (3 steps) on 16 vCPUs (AMD EPYC), summing to 19 min.", "r²SCAN relaxation in a fixed cell, with its SCF unconverged (10 atoms, 400 k-points, spin-polarised): 3.1 min on 16 vCPUs (AMD EPYC).", "r²SCAN finite-difference Γ-point phonons with their ground state, with its SCF unconverged, 3 runs (10 atoms, 400 k-points, spin-polarised): 3.5 to 33 min each on 16 vCPUs (Intel Xeon), summing to 53 min.", "Together these used 20 vCPU-hours."]}}